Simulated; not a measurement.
{"formula": "KAcPo2", "space_group": "R-3m", "property": "spin–orbit splittings at the band edges", "method": {"name": "r²SCAN with spin–orbit coupling", "program": "dft", "known_error": "In our tests on 11 semiconductors with no atom heavier than tellurium, r²SCAN's split-off energies were typically 5% under the measured ones (in Carrier and Wei, arXiv:cond-mat/0403409), while its gaps are usually too narrow, and its spin splittings have had only one test against measurement (Sakano et al., arXiv:1205.3005)."}, "notes": ["The bands, and so the gap, were made self-consistent with spin–orbit coupling, with no atom moved.", "The crystal has an inversion, which with time reversal keeps every level twofold, so no band's spins are split.", "Coordinates of k are in the reciprocal axes of the conventional cell.", "The remaining notes are on the crystal's structure and ground state.", "Nearly all the compounds of Po from which the hull is built are copies of like elements' compounds, so a missing competing phase is likelier than usual.", "Without spin–orbit coupling, the gap in r²SCAN+rVV10 of a compound of Pb, Bi or Po can be far wider than the real one, as it is in PbTe and Bi₂Te₃.", "With spin–orbit coupling a gap in r²SCAN+rVV10 is usually too narrow, so it needn't be nearer the real one than the gap without."], "structure": {"cell": {"a": 4.904, "c": 24.85}, "sites": [["K", "3a", 0, 0, 0], ["Ac", "3b", 0, 0, 0.5], ["Po", "6c", 0, 0, 0.2436]], "relaxed_in": "r²SCAN+rVV10", "starting_structure": "a guess, made by putting other elements into another crystal's structure, with its cell estimated from like compounds, by learned potentials and a fit to DFT's volumes"}, "values": {"r²SCAN_gap_without_the_coupling_eV": 1.96, "r²SCAN_gap_with_the_coupling_eV": 1.24, "valence_top_at": "Γ", "conduction_bottom_at": "zone-boundary point k = (0, 0.5, 1)", "valence_spin_splitting_meV": 0, "valence_spin_splitting_coefficient_α_eV_Å": 0, "conduction_spin_splitting_meV": 0, "conduction_spin_splitting_coefficient_α_eV_Å": 0}, "ground_state": {"method": "r²SCAN+rVV10", "program": "dft", "energy_above_hull_meV_per_atom": 0, "magnetic_order": "none"}, "notes_on_the_results": {"notes": ["Without the coupling, the valence edge at Γ has three levels within 146 meV. With it, the second pair of levels there lies 142 meV lower than the first, and the third 1.47 eV lower. The closest fit to one threefold level has a split-off energy of 1.39 eV. That doesn't count as a value, since without the coupling another level lies 1.17 eV lower, and the coupling here may be strong enough to mingle the two.", "Without the coupling, the conduction edge isn't a threefold level that lies clear of the other bands, so it gets no split-off energy."]}, "run_times": {"this_property": ["r²SCAN single point, 2 runs (4 atoms): 8 s (64 k-points) and 10 s (256 k-points) on 4 vCPUs (Intel Xeon).", "r²SCAN single point with band energies, 2 runs (4 atoms, 64 k-points): 12 s (bands at 26 k-points) and 14 s (bands at 56 k-points) on 4 vCPUs (Intel Xeon).", "r²SCAN+SOC single point with band energies (4 atoms, 64 k-points, with a search for the band edges over many further k-points): 76 s on 16 vCPUs (Intel Xeon).", "Together these used 23 vCPU-minutes."]}}